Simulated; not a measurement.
{"formula": "SrAgScSe3", "space_group": "P2_1/m", "property": "electronic permittivity and Born charges", "method": {"name": "HSE06 perturbation theory, with the ions held, on the structure from r²SCAN", "program": "dft", "known_error": "In our tests of HSE06 on 19 crystals without moments, the electronic permittivity was typically 2% from the measured one, and at worst 35% too low."}, "notes": ["The indices and the reflectance, at normal incidence, hold well below the gap and above the vibrations, and the polarisability is by Clausius and Mossotti's relation. A single permittivity is a mean over directions, and the single index and the reflectance follow from the mean electronic permittivity. The principal indices are listed lowest first, and the birefringence is their spread.", "Tensors have x along a and y in the plane of a and b, and a Born tensor is that of the atom at its site's listed position, with a row for each direction of the field. An element's sites are numbered in the structure's order.", "The structure's stability wasn't tested in HSE06.", "The remaining notes are on the crystal's structure and ground state.", "r²SCAN puts Cu's and Ag's filled d levels too high, so such a compound's gap is typically 0.6 to 1.1 eV too narrow, and can close."], "caution": "Some of these results are doubtful; see the notes after them.", "values": {"electronic_permittivity": 6.79, "refractive_index": 2.61, "principal_refractive_indices": [2.475, 2.665, 2.673], "birefringence": 0.199, "reflectance_below_the_gap": 0.198, "electronic_polarisability_Å3_per_formula_unit": 23.1, "electronic_permittivity_tensor": [[6.39, 0, 0.45], [0, 7.1, 0], [0.45, 0, 6.88]], "born_charges_e": [{"site": "Ag", "mean": 0.7, "tensor": [[0.8, 0, 0.04], [0, 0.81, 0], [0.23, 0, 0.5]]}, {"site": "Sr", "mean": 2.88, "tensor": [[3.11, 0, -0.51], [0, 2.56, 0], [-0.38, 0, 2.98]]}, {"site": "Sc", "mean": 3.57, "tensor": [[2.49, 0, 0.96], [0, 4.44, 0], [0.59, 0, 3.78]]}, {"site": "Se1", "mean": -2.37, "tensor": [[-2.32, 0, -0.04], [0, -2.84, 0], [-0.16, 0, -1.96]]}, {"site": "Se2", "mean": -2.49, "tensor": [[-2.38, 0, -0.21], [0, -2.95, 0], [-0.15, 0, -2.15]]}, {"site": "Se3", "mean": -2.29, "tensor": [[-1.69, 0, -0.24], [0, -2.02, 0], [-0.13, 0, -3.15]]}]}, "structure": {"cell": {"a": 8.125, "b": 4.069, "c": 9.232, "beta": 105.75}, "sites": [["Ag", "2e", 0.0919, 0.25, 0.089], ["Sr", "2e", 0.212, 0.25, 0.7521], ["Sc", "2e", 0.6774, 0.25, 0.6604], ["Se", "2e", 0.1021, 0.25, 0.3728], ["Se", "2e", 0.5551, 0.25, 0.3545], ["Se", "2e", 0.7231, 0.25, 0.9675]], "relaxed_in": "r²SCAN", "starting_structure": "a calculated one from the Alexandria database"}, "ground_state": {"method": "r²SCAN", "program": "dft", "energy_above_hull_meV_per_atom": 18, "magnetic_order": "none"}, "notes_on_the_results": {"notes": ["Those differ slightly, which adds to the error of any difference between the runs, and can by itself fail a check.", "The field's k-mesh was a little too coarse. So HSE06's response is corrected by two thirds of the change that r²SCAN shows from that mesh to a converged one, since HSE06's electronic permittivity changed by about that share in our tests. Uncorrected, the mean electronic permittivity is 6.64.", "Where the gap without exact exchange is narrow or closed, as it is here, HSE06's electronic permittivity can be far off."]}, "run_times": {"this_property": ["HSE06 single point (12 atoms, 30 k-points): 35 s on 16 vCPUs (Intel Xeon).", "HSE06 DFPT permittivity and Born charges with their ground state (12 atoms, 30 k-points): 11 min on 32 vCPUs (Intel Xeon).", "r²SCAN DFPT permittivity and Born charges with their ground state (12 atoms, 30 k-points): 2.7 min on 16 vCPUs (Intel Xeon).", "r²SCAN DFPT permittivity and Born charges with their ground state (12 atoms, 80 k-points, further k-points of its own for the field's response): 90 s on 16 vCPUs (AMD EPYC).", "Together these used 7.3 vCPU-hours."]}}